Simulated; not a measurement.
{"formula": "Ba2RhPdIn6", "space_group": "Immm", "property": "surface energy and work function", "of": {"face": "(1 0 1)", "termination": "half a plane of Pd, with 2 In at 1.29 Å beneath it as cut"}, "method": {"name": "r²SCAN on a slab", "program": "dft", "known_error": "In our r²SCAN tests, work functions were 0.2 eV too low on average and up to 0.7 (37 faces of 16 crystals), and five elements' mean surface energies within 21% of measurement; compounds' are untested."}, "notes": ["The surface stress is rough: in our test on one face of a metal, it went from 0.8 to 1.9 N/m with the mesh and the thickness.", "The cut leaves half of one plane on each side, and a face that ends in a whole plane can have very different values.", "The cut breaks 12.8 Ba–In (3.71 to 3.75 Å), 6.4 Pd–In (2.59 to 2.65 Å) and 4.3 In–In (3.18 Å) bonds per nm², for the two new faces together.", "The slab is bare and stoichiometric. A learned potential (PET-OMat) chose its cut and starting positions, from which r²SCAN relaxed it, with its middle held. A reconstruction may have been missed, and no other thickness was tried."], "caution": "Some of these results are doubtful; see the notes after them.", "values": {"surface_energy_J_per_m2": 0.7, "work_function_eV": 3.69, "tensile_surface_stress_averaged_over_directions_N_per_m": 0.2, "outer_atoms_move_out_from_slab_middle_A": {"Pd": -0.9}}, "structure": {"cell": {"a": 7.368, "b": 7.393, "c": 10.331}, "sites": [["Ba", "4i", 0, 0, 0.2915], ["Rh", "2b", 0, 0.5, 0.5], ["Pd", "2d", 0.5, 0, 0.5], ["In", "4j", 0.5, 0, 0.249], ["In", "8n", 0.2156, 0.2134, 0]], "relaxed_in": "r²SCAN", "starting_structure": "a calculated one from the Alexandria database", "slab": {"atoms": 60, "thickness_A": 18.0, "surface_cell": {"a": 7.34, "b": 12.78, "gamma": 89.5}}}, "ground_state": {"method": "r²SCAN", "program": "dft", "energy_above_hull_meV_per_atom": 111, "magnetic_order": "none"}, "notes_on_the_results": {"notes": ["Relaxed in the learned potential, the crystal itself gains a little by distorting, which may have lowered this surface energy by up to 0.04 J/m².", "Another cut of this face gives 0.71 J/m², as the mean of its two sides."]}, "run_times": {"this_property": ["The learned potential PET-OMat, first guess at the structure, which DFT may not use (10 atoms): 7 s on 4 vCPUs (AMD EPYC).", "The learned potential PET-OMat, screening and relaxations of candidate slabs, 4 runs (at most 112 atoms): from 1.8 min (1 face) to 7.7 min (12 faces) on 16 vCPUs (AMD EPYC), summing to 14 min.", "r²SCAN relaxation in a fixed cell, 5 runs (cell with vacuum): from 4.4 min (30 atoms, 20 k-points, 4 steps) to 40 min (60 atoms, 15 k-points, 8 steps) on 16 vCPUs (AMD EPYC), summing to 89 min.", "r²SCAN single point, 8 runs: from 43 s (10 atoms, 704 k-points) to 2.7 min (30 atoms, 64 k-points, cell with vacuum) on 16 vCPUs, summing to 15 min.", "r²SCAN single point, 2 runs (60 atoms, 40 k-points, cell with vacuum): 3.9 to 4.9 min each on 32 vCPUs (AMD EPYC).", "Together these used 36 vCPU-hours.", "These runs were for 5 cuts of its faces together."]}}